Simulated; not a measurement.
{"formula": "BiVO4", "space_group": "Pbcn", "property": "orbital make-up of the electronic states", "method": {"name": "r²SCAN, with Löwdin's projections of the states", "program": "our DFT code", "known_error": "In our tests on 61 crystals, our DFT code and VASP agreed within 0.05 eV on a centre and 1 point on a share nine times in ten, but another choice of orbitals often changes a share by 10 to 60% of itself, and typically moves a centre by 0.1 eV, or by 0.3 for an early metal's d and 0.7 for a metal's p."}, "notes": ["Our DFT code projects the states on free atoms' orbitals, made orthogonal by Löwdin's method, and our own script averages over energy, so counts and shares are approximate.", "A shell's centre is the mean energy of the middle 80% of its filled states, over all its element's atoms, and its marks are the means around their 10% and 90% points. Its count includes its share of the bonds, so a formally empty shell has one too.", "What a shell has below the lowest energy that is counted, as in the 2s bands of N, O and F, is left out, so its count can be short.", "Energies are from the valence-band top, and states are counted down to −12 eV, or −17 for Bi 6s. A shell may have gaps between its marks, so its centre is a mean and needn't be a level. Weight in a distant band can pull a mark far out, and the centre too.", "The shares of the highest filled and the lowest empty state are means over any states that are degenerate with them. Those within 0.3 eV can differ, since a flatter band nearby can outweigh that state.", "The rest of the states lies in shells that aren't named, such as most elements' outer s, or in no orbital, as between the atoms. Most metals' empty p shells aren't projected on, so their neighbours' counts and shares take in part of that weight.", "These states are calculated without spin–orbit coupling, which would split Bi 6p.", "The remaining notes are on the crystal's structure and ground state.", "A real form can lie above another if it is made at high pressure or temperature. DFT can also misrank two forms, as r²SCAN puts rutile above anatase, and hcp Co above bcc.", "With spin–orbit coupling a gap in r²SCAN is usually too narrow, so it needn't be nearer the real one than the gap without."], "structure": {"cell": {"a": 5.022, "b": 11.98, "c": 5.306}, "sites": [["Bi", "4c", 0, 0.1148, 0.25], ["V", "4c", 0, 0.3935, 0.25], ["O", "8d", 0.1468, 0.3076, 0.0437], ["O", "8d", 0.2443, 0.0343, 0.9154]], "relaxed_in": "r²SCAN", "starting_structure": "a measured one from the Crystallography Open Database"}, "values": {"filled_shells": {"Bi 6s": {"electrons_per_atom": 1.8, "centre_eV": -7.87, "lower_mark_eV": -9.7, "upper_mark_eV": -0.9}, "Bi 6p": {"electrons_per_atom": 1.1, "centre_eV": -3.95, "lower_mark_eV": -5.0, "upper_mark_eV": -1.6}, "V 3d": {"electrons_per_atom": 2.9, "centre_eV": -3.35, "lower_mark_eV": -4.8, "upper_mark_eV": -1.8}, "O 2p": {"electrons_per_atom": 4.8, "centre_eV": -2.5, "lower_mark_eV": -4.6, "upper_mark_eV": -0.8}}, "shares_within_0.3_eV_of_the_valence_band_top_percent": {"O 2p": 76, "Bi 6s": 15, "V 3d": 4, "Bi 6p": 3, "the rest": 2}, "shares_within_0.3_eV_of_the_conduction_band_bottom_percent": {"V 3d": 67, "Bi 6p": 16, "O 2p": 13, "the rest": 3}, "shares_of_the_highest_filled_state_percent": {"O 2p": 84, "Bi 6s": 12, "V 3d": 2, "Bi 6p": 1, "the rest": 1}, "shares_of_the_lowest_empty_state_percent": {"V 3d": 71, "Bi 6p": 18, "O 2p": 9, "the rest": 2}}, "ground_state": {"method": "r²SCAN", "program": "our DFT code", "energy_above_hull_meV_per_atom": 8, "magnetic_order": "none"}, "notes_on_the_results": {"notes": ["The remaining notes are on the crystal's structure and ground state.", "The crystal lies 8 meV per atom above another structure of this formula, one from the Materials Project in space group I4_1/a.", "Without spin–orbit coupling, a wide gap in r²SCAN of an oxide of Bi is typically within about 10% of the measured edge of absorption."]}, "run_times": {"this_property": ["Our DFT code, r²SCAN single point with density of states (24 atoms, 75 k-points, 605-point k-mesh for the density of states): 18 s on 16 vCPUs (AMD EPYC)."]}}